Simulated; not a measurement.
{"formula": "Fe2Si3", "space_group": "P-4c2", "property": "a calculation that gave no result", "of": {"calculation": "a fit to the energies of spin orders", "settings": {"transition": "Curie"}}, "method": {"name": "a fit to the energies of spin orders, for the crystal as relaxed in r²SCAN", "program": "The DFT code for the ground state"}, "notes": ["The remaining notes are on the crystal's structure and ground state.", "r²SCAN puts the magnetic metals Cr, Fe and Co too low in energy beside many of their compounds, so one that has been made can seem unstable, most of all where that element is among its competing phases.", "r²SCAN can choose the wrong magnetic order, or give one to a crystal that really has none."], "caution": "Some of these results are doubtful; see the notes after them.", "structure": {"cell": {"a": 5.286, "c": 8.384}, "sites": [["Fe", "2a", 0, 0, 0.25], ["Fe", "2d", 0.5, 0.5, 0], ["Fe", "4i", 0, 0.5, 0.1289], ["Si", "4e", 0.3252, 0.3252, 0.25], ["Si", "8j", 0.1474, 0.2912, 0.9098]], "relaxed_in": "r²SCAN", "starting_structure": "a guess, made by putting other elements into a known structure and scaling its cell"}, "ground_state": {"method": "r²SCAN", "program": "dft", "energy_above_hull_meV_per_atom": 106, "magnetic_order": "ferrimagnetic"}, "notes_on_the_results": {"notes": ["Those differ slightly, which adds to the error of any difference between the runs, and can by itself fail a check.", "The calculation in r²SCAN gave no ordering temperature. The couplings were to be fitted to the energies of collinear orders. 11 runs were made, in cells of up to 20 atoms, of which 10 are left out, for moments that changed their sizes or directions. The k-meshes have 72 points. That leaves too few to fix the couplings, so there are no values. Spins that turn over or change size with their order don't follow a Heisenberg model.", "The remaining notes are on the crystal's structure and ground state.", "Another structure of this formula, one built by analogy with a form of Ru₂Si₃, in space group Pbcn, lies 26 meV per atom below the crystal.", "Calculated moments can open a gap as narrow as this crystal's in one that is really a metal, as r²SCAN's do in TaSe₂, though a real gap may also be wider."]}, "run_times": {"this_calculation": ["r²SCAN single point (20 atoms, 72 k-points, spin-polarised): 29 s on 4 vCPUs (AMD EPYC).", "r²SCAN single point, 5 runs (20 atoms, 72 k-points, spin-polarised): 96 s to 4.6 min each on 16 vCPUs (AMD EPYC), summing to 13 min.", "r²SCAN single point, 11 runs (20 atoms, 72 k-points, spin-polarised): 71 s to 6.5 min each on 4 vCPUs (AMD EPYC), summing to 38 min.", "Together these used 6.1 vCPU-hours."]}}